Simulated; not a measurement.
{"formula": "Nb2CTeSe", "space_group": "P3m1", "property": "Bader charges", "method": {"name": "r²SCAN+rVV10, with Bader's analysis of the density", "program": "our DFT code", "known_error": "In our tests on over 100 crystals, our DFT code's and VASP's mean charges of an element differed by 0.01 e in the median, and by about 0.3 e at most, in perchlorates, where our DFT code's match a calculation with all the electrons."}, "notes": ["Sites are numbered by element in the order of the structure's list, and are given only where an element's atoms differ by 0.05 e or more.", "A Bader charge is not an oxidation state: in a salt it's usually smaller, and in an alloy it also counts how the atoms share the space.", "Our own script averages the atoms' charges, and gives any maximum of the density on a bond between two like atoms of a non-metal or metalloid to those atoms.", "Electrons between the atoms, as in an electride, count as an atom's unless the density has a maximum there.", "The values leave out spin–orbit coupling."], "values": {"mean_charges_e": {"Nb": 1.56, "C": -1.89, "Te": -0.47, "Se": -0.77}, "charges_of_unlike_sites_e": {"Nb1": 1.66, "Nb2": 1.46}, "mean_basin_volumes_Å3": {"Nb": 12.5, "C": 12.4, "Te": 29.4, "Se": 25.8}}, "structure": {"cell": {"a": 3.366, "c": 9.425}, "sites": [["Nb", "1a", 0, 0, 0], ["Nb", "1b", "1/3", "2/3", 0.2412], ["C", "1c", "2/3", "1/3", 0.1241], ["Te", "1a", 0, 0, 0.4612], ["Se", "1b", "1/3", "2/3", 0.8139]], "relaxed_in": "r²SCAN+rVV10", "starting_structure": "a calculated one from the Open Quantum Materials Database"}, "ground_state": {"method": "r²SCAN+rVV10", "program": "our DFT code", "energy_above_hull_meV_per_atom": 0, "magnetic_order": "none"}, "run_times": {"this_property": ["Our DFT code, r²SCAN+rVV10 single point with Bader charges (5 atoms, 1,125 k-points): 27 s on 4 vCPUs (AMD EPYC)."]}}